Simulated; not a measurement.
{"material": "amorphous La₀.₈Al₀.₂O₀.₉₁N₀.₃₉ on monolayer WS₂", "family": "amorphous insulators on monolayer channels", "design": {"channel": "WS2", "host": "La", "guest": "Al", "share": 0.2, "nitrogen": 0.3}, "what": "one periodic stack of amorphous La₀.₈Al₀.₂O₀.₉₁N₀.₃₉ and monolayer WS₂, with two interfaces", "formula": "Al9La36W12H8N19O43S24", "method": "A stack is periodic, with one perfect trigonal prismatic sheet of 12 formula units between the two faces of a film of the insulator. The film was melted and quenched alone by the learned potential PET-MAD, with every mass set to 25 u, and four hydrogens on each face, which extra anions balance (two H₂O in an oxide). Restraints kept it within 21 Å, the anions apart, and each hydrogen on an anion near its face. That potential, with D3's dispersion, laid the sheet on the film and set the stack's height. Then r²SCAN+rVV10 relaxed its atoms for up to about eight steps at Γ, and r²SCAN at one other k-point lined up the sheet and the film's middle by the potentials at their atoms. The insulator's edges are medians over 6 cells of the glass alone, which PET-MAD quenched and r²SCAN relaxed. They are from PBE0 with 1/ε∞ of exact exchange, in one snapshot of PET-MAD's zero-point and 300 K vibrations. The sheet is cut from the 2H crystal, as r²SCAN+rVV10 relaxes that. Its edges are the free sheet's in HSE06, each moved as spin–orbit coupling moves r²SCAN's. The code is our DFT code, but for the crystal, the spin–orbit shifts and the glass's ε∞, which are VASP's.", "check_against_measurements": {"summary": "This method failed its check, against 20 barriers for holes by photoemission on MoS₂ and WS₂ of one or more layers. A change of insulator was 1.31 eV off (root mean square), where 0.5 was allowed and predicting no change gives 1.28. The values were 1.0 eV off, and the worst, one each of TiO₂ and ZnO, 2.5 eV. Three changes of channel on silica were 0.95 eV off, against 0.57. Six conduction edges by internal photoemission were from 0.4 eV too low to 1.4 eV too high. These figures are from before hydrogen was tethered to the anions in the melt. The channel's gap, which the barrier for electrons subtracts, is unchecked, as are the density, the permittivity and the bonds.", "properties": {}}, "caveats": ["The barriers rest on the dipoles of the film's faces, which the potential and the assumed amount of hydrogen set, and the standard errors leave that out. The potential feels no long-range field, and nothing keeps a film unpolarised. So a stack's barriers are for the film's middle, between faces whose own can differ by 2 eV. An insulator that is grown on a sheet may meet it quite differently, and its screening of the sheet's gap isn't included.", "A stack has a gap if r²SCAN gives it over 0.3 eV at its one k-point. The others are averaged in, and the mean is unsound if they are the majority.", "By our own rule, a cell is partly crystallised if its cations' strongest Bragg peak is over half a perfect crystal's. Glassy ones have 0.15 to 0.4 of it, and some lie between.", "The hybrid's gaps of these glasses can miss those of real films by about 2 eV either way. Silica's is 9.9 eV against a measured 8.9 (Afanas'ev and Stesmans, 2000).", "The quick quench leaves defects in some films, such as molecules of water, or silicon with under four anions."], "this_stack": {"electron_barrier_ev": null, "hole_barrier_ev": null, "r2scan_gap_at_one_k_point_ev": 0.063}, "mean_of_all_stacks": {"electron_barrier_ev": null, "hole_barrier_ev": null, "percent_with_a_gap": 6.25}, "partly_crystallised": false, "strongest_bragg_peak_of_the_cations": 0.254, "closest_pair_across_without_hydrogen": {"atoms": "S–N", "angstrom": 2.99}, "hydrogens_on_no_anion": 0, "oxygens_with_two_or_more_hydrogens": 0, "quench_ps": 15.3, "structure_from_learned_potential": {"lattice_angstrom": [[10.97, 0.0, 0.0], [-5.485, 9.5, 0.0], [0.0, 0.0, 26.339]], "sites_fractional": [["W", 0.1327, 0.6968, 0.0531], ["S", 0.7983, 0.3635, 0.9935], ["S", 0.8006, 0.3658, 0.1119], ["W", 0.2988, 0.0298, 0.0539], ["S", 0.9661, 0.6972, 0.9935], ["S", 0.9671, 0.696, 0.113], ["W", 0.1337, 0.1963, 0.0534], ["S", 0.7996, 0.8636, 0.9956], ["S", 0.8015, 0.8659, 0.1143], ["W", 0.2987, 0.5292, 0.0545], ["S", 0.9663, 0.196, 0.9935], ["S", 0.9676, 0.1975, 0.1115], ["W", 0.4663, 0.8648, 0.0549], ["S", 0.134, 0.5302, 0.9937], ["S", 0.1303, 0.5294, 0.1125], ["W", 0.4635, 0.3614, 0.0547], ["S", 0.1326, 0.0291, 0.9943], ["S", 0.1321, 0.0302, 0.1137], ["W", 0.6325, 0.6995, 0.0558], ["S", 0.2998, 0.3634, 0.9946], ["S", 0.2974, 0.3632, 0.114], ["W", 0.799, 0.0302, 0.0539], ["S", 0.4647, 0.6976, 0.9966], ["S", 0.4642, 0.6967, 0.1151], ["W", 0.6332, 0.1969, 0.0535], ["S", 0.3009, 0.8644, 0.9945], ["S", 0.2976, 0.8628, 0.1131], ["W", 0.8015, 0.5313, 0.0534], ["S", 0.466, 0.1977, 0.9946], ["S", 0.4663, 0.1942, 0.1131], ["W", 0.9666, 0.8631, 0.0542], ["S", 0.6297, 0.5304, 0.9975], ["S", 0.6355, 0.5321, 0.1125], ["W", 0.9658, 0.3636, 0.0526], ["S", 0.6322, 0.0294, 0.9945], ["S", 0.6341, 0.0321, 0.1136], ["N", 0.6885, 0.5042, 0.885], ["N", 0.3407, 0.3844, 0.6795], ["N", 0.6203, 0.8216, 0.5725], ["La", 0.713, 0.573, 0.3116], ["O", 0.2486, 0.2501, 0.24], ["Al", 0.6322, 0.9899, 0.5551], ["O", 0.4928, 0.1286, 0.4204], ["O", 0.1221, 0.28, 0.5154], ["La", 0.7408, 0.3016, 0.5818], ["O", 0.4101, 0.4996, 0.5631], ["La", 0.027, 0.0093, 0.3768], ["La", 0.3738, 0.7071, 0.5225], ["O", 0.8276, 0.7651, 0.5005], ["O", 0.797, 0.3696, 0.6718], ["O", 0.3214, 0.7383, 0.6066], ["La", 0.6889, 0.1822, 0.2821], ["O", 0.8985, 0.8449, 0.8685], ["Al", 0.7257, 0.9406, 0.3141], ["O", 0.756, 0.5237, 0.2313], ["O", 0.4882, 0.9537, 0.5143], ["N", 0.1114, 0.9763, 0.4581], ["O", 0.8333, 0.626, 0.407], ["O", 0.8217, 0.0247, 0.739], ["O", 0.6225, 0.9989, 0.3496], ["La", 0.587, 0.8752, 0.7772], ["O", 0.6273, 0.7094, 0.8177], ["O", 0.9822, 0.3809, 0.5976], ["La", 0.6861, 0.7226, 0.4234], ["O", 0.3267, 0.711, 0.3446], ["Al", 0.4385, 0.3517, 0.5592], ["N", 0.1662, 0.2546, 0.3793], ["O", 0.5351, 0.4553, 0.3847], ["Al", 0.2088, 0.3681, 0.7323], ["N", 0.9971, 0.0418, 0.608], ["Al", 0.2977, 0.1957, 0.7034], ["O", 0.4672, 0.3217, 0.4953], ["O", 0.6188, 0.0655, 0.6149], ["La", 0.3963, 0.9605, 0.6534], ["O", 0.2743, 0.8061, 0.4351], ["O", 0.6233, 0.1002, 0.7895], ["N", 0.1563, 0.4942, 0.43], ["O", 0.0452, 0.7842, 0.7612], ["O", 0.393, 0.5137, 0.8807], ["N", 0.6228, 0.9121, 0.2549], ["La", 0.3504, 0.2828, 0.3237], ["O", 0.832, 0.2928, 0.4204], ["La", 0.4103, 0.0846, 0.7954], ["La", 0.4079, 0.681, 0.2681], ["N", 0.0567, 0.6472, 0.6552], ["La", 0.8757, 0.6316, 0.8197], ["N", 0.1666, 0.8826, 0.5711], ["La", 0.6172, 0.684, 0.8998], ["N", 0.0695, 0.395, 0.7038], ["Al", 0.2968, 0.6653, 0.4095], ["La", 0.9986, 0.0507, 0.7981], ["O", 0.8977, 0.0968, 0.309], ["O", 0.2133, 0.6947, 0.2271], ["La", 0.9867, 0.8058, 0.6809], ["La", 0.0192, 0.1698, 0.2313], ["La", 0.2954, 0.3808, 0.4487], ["N", 0.9836, 0.233, 0.828], ["O", 0.4649, 0.2047, 0.7155], ["N", 0.716, 0.712, 0.6591], ["La", 0.6271, 0.4371, 0.6888], ["La", 0.0202, 0.3601, 0.3597], ["La", 0.5029, 0.383, 0.2118], ["La", 0.1828, 0.6544, 0.7469], ["O", 0.349, 0.8232, 0.8189], ["O", 0.2213, 0.027, 0.3346], ["Al", 0.9826, 0.4539, 0.6586], ["La", 0.8525, 0.2711, 0.7673], ["La", 0.6945, 0.6554, 0.5696], ["O", 0.45, 0.6714, 0.4401], ["La", 0.6668, 0.3831, 0.436], ["La", 0.9847, 0.3877, 0.4971], ["O", 0.2752, 0.5036, 0.7808], ["O", 0.528, 0.253, 0.2793], ["N", 0.8612, 0.258, 0.2152], ["O", 0.6928, 0.4958, 0.7701], ["N", 0.4953, 0.523, 0.2727], ["La", 0.1467, 0.3025, 0.607], ["La", 0.7817, 0.9647, 0.6494], ["La", 0.4582, 0.4389, 0.8085], ["N", 0.2163, 0.2132, 0.7634], ["La", 0.3616, 0.9486, 0.3612], ["La", 0.0134, 0.7252, 0.4739], ["Al", 0.1634, 0.0277, 0.6046], ["O", 0.8699, 0.413, 0.3065], ["O", 0.4502, 0.2497, 0.8439], ["La", 0.4486, 0.6442, 0.6519], ["O", 0.1241, 0.6243, 0.5328], ["Al", 0.1466, 0.7125, 0.5922], ["La", 0.9597, 0.5046, 0.2283], ["La", 0.3279, 0.0472, 0.4961], ["O", 0.0112, 0.5163, 0.8116], ["O", 0.1347, 0.4142, 0.2697], ["N", 0.7867, 0.1352, 0.5232], ["O", 0.8103, 0.4643, 0.5097], ["O", 0.59, 0.4004, 0.5964], ["O", 0.2948, 0.1879, 0.5752], ["La", 0.1475, 0.4384, 0.8588], ["La", 0.9487, 0.0239, 0.5111], ["O", 0.8219, 0.9673, 0.4314], ["N", 0.2111, 0.0217, 0.6716], ["La", 0.6708, 0.0611, 0.4392], ["O", 0.753, 0.8045, 0.3375], ["N", 0.4301, 0.8061, 0.7087], ["H", 0.2392, 0.7697, 0.2029], ["H", 0.8045, 0.2059, 0.1838], ["H", 0.2139, 0.4003, 0.2616], ["H", 0.6601, 0.9053, 0.2201], ["H", 0.3271, 0.8096, 0.8545], ["H", 0.6152, 0.4003, 0.8776], ["H", 0.728, 0.4978, 0.9192], ["H", 0.9572, 0.8759, 0.8984]]}, "structure_after_r2scan": {"lattice_angstrom": [[10.97, 0.0, 0.0], [-5.485, 9.5, 0.0], [0.0, 0.0, 26.339]], "sites_fractional": [["W", 0.1276, 0.7097, 0.0528], ["S", 0.7954, 0.3764, 0.9935], ["S", 0.7965, 0.3779, 0.113], ["W", 0.2941, 0.0428, 0.0527], ["S", 0.962, 0.7099, 0.9931], ["S", 0.9629, 0.7097, 0.1131], ["W", 0.1301, 0.21, 0.0527], ["S", 0.7957, 0.8783, 0.9948], ["S", 0.7975, 0.8792, 0.1133], ["W", 0.2957, 0.5416, 0.0534], ["S", 0.9625, 0.2099, 0.9934], ["S", 0.9644, 0.2107, 0.1121], ["W", 0.4624, 0.8786, 0.0538], ["S", 0.1293, 0.5425, 0.9934], ["S", 0.1278, 0.5423, 0.1122], ["W", 0.459, 0.3753, 0.0535], ["S", 0.1282, 0.0427, 0.9932], ["S", 0.1284, 0.0432, 0.1128], ["W", 0.6276, 0.7128, 0.0547], ["S", 0.2953, 0.3762, 0.9932], ["S", 0.2943, 0.3762, 0.1134], ["W", 0.7946, 0.045, 0.0535], ["S", 0.4607, 0.7114, 0.9948], ["S", 0.46, 0.7103, 0.1138], ["W", 0.6305, 0.2103, 0.0532], ["S", 0.2957, 0.8765, 0.9935], ["S", 0.2938, 0.8765, 0.1125], ["W", 0.7979, 0.544, 0.0532], ["S", 0.4627, 0.2107, 0.9936], ["S", 0.4615, 0.2076, 0.1121], ["W", 0.9632, 0.876, 0.0533], ["S", 0.6272, 0.5442, 0.9966], ["S", 0.6306, 0.5451, 0.1121], ["W", 0.9611, 0.3761, 0.0529], ["S", 0.6284, 0.0435, 0.9937], ["S", 0.6287, 0.0442, 0.1133], ["N", 0.6949, 0.5044, 0.8903], ["N", 0.3434, 0.3798, 0.68], ["N", 0.6202, 0.8155, 0.5714], ["La", 0.7223, 0.5686, 0.3133], ["O", 0.2494, 0.2509, 0.2375], ["Al", 0.6328, 0.9839, 0.5546], ["O", 0.4917, 0.1223, 0.419], ["O", 0.1225, 0.2725, 0.5156], ["La", 0.7401, 0.2955, 0.5824], ["O", 0.4089, 0.4915, 0.5621], ["La", 0.0273, 0.0083, 0.3764], ["La", 0.3726, 0.7003, 0.5223], ["O", 0.828, 0.7546, 0.4997], ["O", 0.7989, 0.363, 0.6732], ["O", 0.3186, 0.729, 0.6064], ["La", 0.6947, 0.1857, 0.2867], ["O", 0.9027, 0.8424, 0.8709], ["Al", 0.7232, 0.9351, 0.3132], ["O", 0.7672, 0.5341, 0.2285], ["O", 0.4891, 0.9498, 0.5144], ["N", 0.1127, 0.9703, 0.4563], ["O", 0.8356, 0.6205, 0.4041], ["O", 0.8255, 0.0214, 0.7396], ["O", 0.6125, 0.9845, 0.3483], ["La", 0.5901, 0.8667, 0.7758], ["O", 0.6417, 0.6998, 0.8164], ["O", 0.9816, 0.3757, 0.5984], ["La", 0.6874, 0.717, 0.4235], ["O", 0.3125, 0.6962, 0.3451], ["Al", 0.439, 0.3452, 0.5594], ["N", 0.1678, 0.2538, 0.3778], ["O", 0.5365, 0.4505, 0.3843], ["Al", 0.2137, 0.3677, 0.7326], ["N", 0.9984, 0.0363, 0.6076], ["Al", 0.3004, 0.1936, 0.7036], ["O", 0.4693, 0.3149, 0.4958], ["O", 0.6197, 0.0595, 0.6141], ["La", 0.3945, 0.9541, 0.6523], ["O", 0.2767, 0.7995, 0.4368], ["O", 0.625, 0.0893, 0.7909], ["N", 0.1582, 0.4891, 0.4321], ["O", 0.0447, 0.7775, 0.7611], ["O", 0.4004, 0.5179, 0.8834], ["N", 0.6245, 0.9116, 0.2533], ["La", 0.3538, 0.2827, 0.3241], ["O", 0.83, 0.2845, 0.4167], ["La", 0.4108, 0.0719, 0.7951], ["La", 0.4081, 0.6807, 0.2702], ["N", 0.0555, 0.6432, 0.6552], ["La", 0.8689, 0.628, 0.8174], ["N", 0.1727, 0.8803, 0.5727], ["La", 0.6224, 0.6872, 0.8971], ["N", 0.0776, 0.3992, 0.7042], ["Al", 0.2973, 0.6591, 0.4105], ["La", 0.0045, 0.0499, 0.7984], ["O", 0.8918, 0.0971, 0.31], ["O", 0.2179, 0.6988, 0.2245], ["La", 0.9847, 0.8012, 0.6804], ["La", 0.0204, 0.1696, 0.2344], ["La", 0.2965, 0.3745, 0.4496], ["N", 0.9882, 0.2318, 0.8282], ["O", 0.4639, 0.1963, 0.7156], ["N", 0.715, 0.7049, 0.6602], ["La", 0.6277, 0.4318, 0.6893], ["La", 0.03, 0.3669, 0.3599], ["La", 0.5134, 0.3926, 0.2128], ["La", 0.1835, 0.6522, 0.7462], ["O", 0.3521, 0.8165, 0.8193], ["O", 0.2225, 0.0262, 0.3326], ["Al", 0.9837, 0.45, 0.6592], ["La", 0.8508, 0.2672, 0.7667], ["La", 0.6948, 0.6501, 0.5697], ["O", 0.4522, 0.668, 0.4392], ["La", 0.665, 0.3743, 0.4361], ["La", 0.9833, 0.378, 0.497], ["O", 0.2818, 0.5015, 0.7816], ["O", 0.5413, 0.2659, 0.2795], ["N", 0.8579, 0.2582, 0.2131], ["O", 0.6849, 0.4708, 0.7729], ["N", 0.4982, 0.5236, 0.2721], ["La", 0.1473, 0.2985, 0.6074], ["La", 0.7808, 0.959, 0.6496], ["La", 0.4533, 0.4191, 0.8118], ["N", 0.2226, 0.2141, 0.7641], ["La", 0.3551, 0.9419, 0.3628], ["La", 0.0118, 0.714, 0.4722], ["Al", 0.1645, 0.0241, 0.6045], ["O", 0.8714, 0.4218, 0.3061], ["O", 0.4374, 0.2278, 0.8485], ["La", 0.4472, 0.6384, 0.6521], ["O", 0.1204, 0.6188, 0.5327], ["Al", 0.1453, 0.706, 0.5921], ["La", 0.9626, 0.5055, 0.2284], ["La", 0.3284, 0.0409, 0.4965], ["O", 0.0082, 0.5133, 0.8113], ["O", 0.1372, 0.4151, 0.2672], ["N", 0.788, 0.128, 0.5225], ["O", 0.8081, 0.4542, 0.5087], ["O", 0.5903, 0.3943, 0.5967], ["O", 0.2953, 0.1818, 0.575], ["La", 0.1477, 0.4407, 0.8572], ["La", 0.9474, 0.0159, 0.5115], ["O", 0.8215, 0.9607, 0.4314], ["N", 0.2096, 0.0198, 0.6719], ["La", 0.6702, 0.0532, 0.4389], ["O", 0.7549, 0.8014, 0.3361], ["N", 0.4333, 0.8058, 0.7085], ["H", 0.2465, 0.7884, 0.2086], ["H", 0.785, 0.1826, 0.1895], ["H", 0.216, 0.4, 0.2588], ["H", 0.6638, 0.9032, 0.2189], ["H", 0.3309, 0.7975, 0.8549], ["H", 0.6247, 0.399, 0.8856], ["H", 0.7538, 0.5079, 0.9208], ["H", 0.9651, 0.8729, 0.8998]]}, "definitions": "The barrier for holes is the channel's valence edge less the insulator's, and that for electrons is the insulator's conduction edge less the channel's. By our own rule, the glass's valence edge passes over one filled level for every 20 anions, which in oxides usually puts it 0.2 to 0.7 eV under the highest, and with nitrogen can put it further. Its conduction edge passes over up to as many empty levels that are spread over fewer than ten atoms.", "notes_on_the_results": {"why_null": "Most of this design's stacks have no gap, so charge can cross their interfaces and pin the line-up. The mean barriers are left null, as are those of each stack with no gap."}, "run_times": ["r²SCAN and HSE06 on the channel in our DFT code, 2 runs (3 to 12 atoms): 22 to 28 s each on 16 vCPUs (AMD EPYC, Intel Xeon).", "melt, quench and vibrations of the glass with PET-MAD, 6 runs (92 atoms): 1,746 to 2,002 s each on 4 vCPUs (AMD EPYC).", "r²SCAN relaxation of the glass in our DFT code, 6 runs (92 atoms): 247 to 709 s each on 16 vCPUs (AMD EPYC, Intel Xeon).", "levels of the glass in our DFT code, once with HSE06 and twice with dielectric-dependent PBE0, 6 runs (92 atoms): 242 to 425 s each on 16 vCPUs (AMD EPYC).", "melt and quench of the film with PET-MAD, 16 runs (115 atoms): 1,530 to 2,993 s each on 4 vCPUs (AMD EPYC).", "relaxation of the sheet on the film with PET-MAD and D3, 16 runs (151 atoms): 333 to 704 s each on 4 vCPUs (AMD EPYC).", "r²SCAN+rVV10 relaxation of the stack in our DFT code, 16 runs (151 atoms): 85 to 222 s each on 16 vCPUs (AMD EPYC)."]}